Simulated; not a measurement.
{"formula": "LaRhAu2", "space_group": "C2/c", "property": "electric field gradients and quadrupole couplings", "method": {"name": "r²SCAN", "program": "dft", "known_error": "These runs use's own PAW data, which differ from the ground state's."}, "notes": ["The gradients are for atoms at rest. Vzz is the tensor's principal value of largest size. A coupling is the size of eQVzz/h, for the isotope's tabulated quadrupole moment Q (Stone, IAEA, INDC(NDS)-0833, 2021).", "Spin–orbit coupling is left out, which can move the gradients at and beside Au. In our tests it moved some heavy elements' by next to nothing, and Bi's in Bi₂Se₃ by over half."], "caution": "Some of these results are doubtful; see the notes after them.", "values": {"sites": {"La": {"Vzz_1e21_V_per_m2": -12.7, "asymmetry": 0.56, "isotope": "139La", "quadrupole_coupling_size_MHz": 63.1, "highest_NQR_line_MHz": 13.1}, "Rh": {"Vzz_1e21_V_per_m2": 11.3, "asymmetry": 0.84}, "Au": {"Vzz_1e21_V_per_m2": -26.9, "asymmetry": 0.38, "Vzz_axis": "along its bonds to Au and Rh", "isotope": "197Au", "quadrupole_coupling_size_MHz": 356, "highest_NQR_line_MHz": 182}}}, "structure": {"cell": {"a": 5.511, "b": 13.205, "c": 5.236, "beta": 117.39}, "sites": [["La", "4e", 0, 0.1426, 0.25], ["Rh", "4e", 0, 0.7573, 0.25], ["Au", "8f", 0.1588, 0.4171, 0.0823]], "relaxed_in": "r²SCAN", "starting_structure": "a calculated one from the Alexandria database"}, "ground_state": {"method": "r²SCAN", "program": "dft", "energy_above_hull_meV_per_atom": 24, "magnetic_order": "none"}, "notes_on_the_results": {"notes": ["By Löwdin's projections in the DFT code, Au's d orbitals hold 9.66 electrons, and dxy + dx²−y² − (dxz + dyz)/2 − dz² is +0.05, with z along the axis of Vzz. These counts move charge from anions to cations, so they compare only between sites with like neighbours, and to about 0.03 electron. A positive imbalance makes Vzz more positive, but uneven p orbitals, which aren't counted, often outweigh it.", "The gradient at Au is less sure than the known error says. Those of linear gold(I) were 11 to 38% too small, and those of square-planar gold(III) up to 1.9 mm/s off, most of all where the measured one is near zero.", "At La and Rh, a coarser mesh of k-points may change the gradient by up to a quarter, or by 0.04 × 10²¹ V/m² where it is small.", "Where the asymmetry is near 1, Vzz's sign and axis say little."]}, "run_times": {"this_property": ["r²SCAN single point with electric field gradients (8 atoms, 2,700 k-points): 62 s on 16 vCPUs (Intel Xeon).", "r²SCAN single point with electric field gradients on a coarser k-mesh as a check (8 atoms, 1,120 k-points): 51 s on 4 vCPUs (Intel Xeon).", "r²SCAN single point (8 atoms, 540 k-points): 17 s on 16 vCPUs (AMD EPYC).", "Together these used 24 vCPU-minutes."]}}